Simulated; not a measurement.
{"formula": "Pt2Si", "space_group": "I4/mmm", "property": "relaxed structure and ground state", "method": {"name": "BEEF-vdW", "program": "VASP 6.6.1", "in_general": "The crystal is relaxed with density functional theory in VASP, a plane-wave PAW code, using BEEF-vdW, a nonlocal van der Waals functional that was trained on molecules, solids and surfaces, with spin. DFT starts from a learned potential's guess (PET-MAD or PET-OMat) where that lies near the starting structure, and from the starting structure too where the guess goes far. A few collinear magnetic orders are tried wherever a moment survives, and the relaxation keeps the starting symmetry unless such an order lowers it. All this is at 0 K, for perfectly ordered crystals, without zero-point energy, spin–orbit coupling or a Hubbard U. VASP gives the energies, forces and stresses, and our own optimiser moves the atoms and the cell, with the stress corrected for the finite cutoff."}, "values": {"volume_Å3_per_atom": 15.99, "density_g_per_cm3": 14.48, "formation_energy_eV_per_atom": -0.663, "band_gap_eV": 0.0, "magnetic_order": "none"}, "structure": {"cell": {"a": 3.99, "c": 6.027}, "sites": [["Pt", "4d", 0, 0.5, 0.25], ["Si", "2a", 0, 0, 0]], "relaxed_in": "BEEF-vdW", "starting_structure": "a measured one from the Crystallography Open Database", "before_relaxation": {"space_group": "I4/mmm", "cell": {"a": 3.948, "c": 5.963}, "sites": [["Pt", "4d", 0, 0.5, 0.25], ["Si", "2a", 0, 0, 0]]}}, "measured": ["Measured at an unlisted temperature: a = 3.948 Å and c = 5.963 Å (Zeitschrift für Metallkunde 69, 524, 1978; COD 1539010). The relaxed volume is 3.2% larger."], "notes_on_the_results": {"notes": ["Relaxed Pt₂Si: space group I4/mmm, 3 atoms in the primitive cell, 15.99 Å³ per atom, 14.48 g/cm³", "Neighbours: Pt has 4 Si at 2.50 Å and 6 Pt (4 at 2.82 and 2 at 3.01 Å). Si has 8 Pt at 2.50 Å [cube]. The shortest Si–Si distance is 3.99 Å.", "Formation energy: −0.663 eV per atom, from fcc Pt (space group Fm-3m, ferromagnetic in BEEF-vdW, unlike the real metal) and Si (space group Fd-3m).", "Magnetism: no moments. No lower state came from starting with parallel spins.", "Band gap (BEEF-vdW): none, so it is a metal. The density of states at the Fermi level, averaged over about 0.1 eV, is 0.26 per eV per atom."]}, "run_times": {"this_calculation": ["VASP, BEEF-vdW single point, 3 runs (3 atoms, light settings): from 18 s (8×8×8 k-mesh) to 37 s (8×8×8 k-mesh, spin-polarised) on 16 vCPUs (AMD EPYC), summing to 77 s.", "The learned potential PET-OMat, finite-difference Hessian to precondition DFT's relaxation, 2 runs (3 atoms): 7 s each on 4 vCPUs (Intel Xeon).", "VASP, BEEF-vdW relaxation, 2 runs (3 atoms): 1.8 min (432 k-points, 5 steps) and 2.8 min (2,400 k-points, 4 steps) on 16 vCPUs (AMD EPYC).", "VASP, BEEF-vdW single point with band energies (3 atoms, 10×10×10 k-mesh, bands at 215 k-points): 34 s on 16 vCPUs (AMD EPYC).", "Together these used 1.7 vCPU-hours."]}}